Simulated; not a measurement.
{"formula": "FePTe", "space_group": "P2_1/c", "property": "refractive index and optical absorption", "method": {"name": "r²SCAN by independent particles, moved to HSE06's gap, without excitons, local fields, phonons or spin–orbit coupling", "program": "dft", "known_error": "In our tests on 54 crystals with direct gaps over 1.2 eV, it missed the refractive index measured below the gap by 3% on average, while Abbe numbers were about a quarter too high, and absorption near the edge was often only half the measured."}, "notes": ["If p, d or f levels of Te form a band edge, spin–orbit coupling mixes them, which can brighten a weak or forbidden transition, though not one that parity forbids, and can shrink the spread between polarisations.", "The onsets share the error of HSE06's gap. In our tests on eight compounds of Cr, Fe, Co or Ni without moments, HSE06's gap was always wider than the measured one, by 0.5 to 2.3 eV, about as much as it lay above plain r²SCAN's.", "Coordinates of k are in the reciprocal axes of the conventional cell."], "caution": "Some of these results are doubtful; see the notes after them.", "structure": {"cell": {"a": 6.048, "b": 5.938, "c": 6.032, "beta": 113.32}, "sites": [["Fe", "4e", 0.2956, 0.0172, 0.2959], ["P", "4e", 0.361, 0.1459, 0.6624], ["Te", "4e", 0.1563, 0.6246, 0.3602]], "relaxed_in": "r²SCAN", "starting_structure": "a guess, made by putting other elements into a known structure and scaling its cell"}, "values": {"refractive_index_at_long_wavelengths": 4.06, "electronic_permittivity": 16.5, "refractive_index_at_589_nm": 5.23, "refractive_index_at_589_nm_by_polarisation": {"at 13° from c": 5.06, "at 36° from a": 5.11, "along b": 5.58}, "birefringence_at_long_wavelengths": 0.193, "birefringence_at_589_nm": 0.516, "abbe_number": null, "onset_of_direct_absorption_at_1_per_μm_eV": 1.94, "onset_above_band_gap_eV": 0.2, "onset_of_direct_absorption_at_10_per_μm_eV": 2.04, "direct_absorption_at_589_nm_per_μm": 18, "efficiency_of_an_ideal_solar_cell_0.5_μm_thick_by_direct_absorption_percent": 21.9}, "ground_state": {"method": "r²SCAN", "program": "dft", "energy_above_hull_meV_per_atom": 74, "magnetic_order": "none"}, "notes_on_the_results": {"notes": ["Every transition is moved up by 0.78 eV, which makes the least direct gap 1.86 eV, as in HSE06. The band gap in HSE06 is 1.74 eV, and without phonons nothing is absorbed between the two.", "The transition across r²SCAN's least direct gap, at the zone-boundary point k = (0.5, 0, 0), is weak: its Kane energy 2|p|²/m is 0.19 eV, as a mean over polarisations. The first transition at that point whose mean Kane energy is 1 eV or more lies 1.54 eV higher.", "Some polarisation reaches 1 per μm at 1.87 eV, and at 2.00 eV all of them do, a spread of 0.13 eV. The first polarisation lies at 15° from c and the last at 46° from a, 82° apart.", "Up to 9 eV, the mean ε₂, smoothed by 0.1 eV, has a peak of 29 at 4.0 eV.", "Light of 589 nm lies above the direct gap, so the index there is the real part of a complex one, which we haven't tested and which can change fast with the wavelength. The mean index rises by 0.0981 from 656 to 486 nm, for an Abbe number of 43.0, which doesn't count, since the crystal absorbs at or near those wavelengths.", "Sunlight (AM1.5G) offers 21.3 mA/cm² above the band gap of 1.74 eV, of which a film 500 nm thick on a mirror, with no reflection at its front, absorbs 16.6 by direct transitions. With only the radiative loss of a perfect absorber with that gap, a film's efficiency would be 21.9%.", "If this gap lies between the filled and the empty d levels of Fe, HSE06 may overstate it, since in pyrite it sets such levels over 1 eV farther apart than GW does (Zhang and Jiang, 2021, Front. Chem. 9, 747972). The onsets would then be too high, and the index too low.", "The remaining notes are on the crystal's structure and ground state.", "The crystal's relaxation moved far from the starting structure.", "Without spin–orbit coupling, a narrow gap in r²SCAN of a compound of Sb, Te, Hg or Tl can be too wide as well as too narrow."]}, "run_times": {"this_property": ["HSE06 single point with band energies (12 atoms, 80 k-points, bands at 9 k-points): 29 s on 16 vCPUs (AMD EPYC).", "r²SCAN single point with independent-particle optics (12 atoms, 96 k-points, 135 bands, k·p interpolation between the k-points): 68 s on 4 vCPUs (AMD EPYC).", "r²SCAN single point with independent-particle optics (12 atoms, 96 k-points, 1 k-point for the optics, 37 empty bands): 26 s on 4 vCPUs (AMD EPYC).", "Together these used 14 vCPU-minutes."]}}